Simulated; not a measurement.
{"formula": "NaBa4Ru3O12", "space_group": "P6_3mc", "property": "Raman spectrum", "method": {"name": "harmonic modes at Γ, from force constants by displacements in r²SCAN, and Born charges and Raman tensors by perturbation theory in PBEsol, with Placzek's formula for a powder's areas at 532 nm and 300 K, off resonance", "program": "The DFT code, with our own scripts for the modes, their symmetries and their areas", "known_error": "In our tests on 11 magnets with a gap, ten of them with a U, half of 62 measured Raman lines were met within 1.2%, and nine in ten within 3.8%."}, "notes": ["Strongest means of largest area. Widths aren't calculated, and a narrow line may stand taller.", "At third order the DFT code takes a magnet only in a GGA without a U, whose gap is usually far too narrow, and the response may then be several times too large. So the lines' areas, the permittivity and any longitudinal frequency are unsettled, and nothing that rests on them counts as a value.", "Only a few kinds of bond are examined in naming a mode's motion, so it may also stretch others.", "Polar modes are given at their transverse frequencies, with only the Raman area that is scattered within about 15 cm⁻¹ of those. Their longitudinal and oblique waves scatter at other frequencies, and are left out of the lines, the total and the shares.", "Scattering by magnons is left out.", "The remaining notes are on the crystal's structure and ground state.", "r²SCAN can choose the wrong magnetic order, or give one to a crystal that really has none."], "caution": "Some of these results are doubtful; see the notes after them.", "values": {"lines_allowed_by_symmetry": 54, "strongest_line_cm-1": null, "strongest_line_percent_of_area": null, "strongest_line_efficiency_1e-9_per_cm_per_sr": null, "total_efficiency_1e-9_per_cm_per_sr": null, "lines": [{"frequency_cm-1": 33, "symmetry": "E2", "area_percent_of_strongest": null, "kinetic_energy_and_motion": "Ba 47%, O 27%, Ru 23%"}, {"frequency_cm-1": 49, "symmetry": "E2", "area_percent_of_strongest": null, "kinetic_energy_and_motion": "Ba 58%, Ru 26%, O 16%"}, {"frequency_cm-1": 70, "symmetry": "E1", "area_percent_of_strongest": null, "kinetic_energy_and_motion": "Ba 53%, O 24%, Ru 22%"}, {"frequency_cm-1": 71, "symmetry": "A1", "area_percent_of_strongest": null, "kinetic_energy_and_motion": "Ba 91%"}, {"frequency_cm-1": 83, "symmetry": "E1", "area_percent_of_strongest": null, "kinetic_energy_and_motion": "Ba 83%"}, {"frequency_cm-1": 84, "symmetry": "E2", "area_percent_of_strongest": null, "kinetic_energy_and_motion": "Ba 51%, O 40%"}, {"frequency_cm-1": 88, "symmetry": "A1", "area_percent_of_strongest": null, "kinetic_energy_and_motion": "Ba 85%"}, {"frequency_cm-1": 96, "symmetry": "A1", "area_percent_of_strongest": null, "kinetic_energy_and_motion": "Ba 98%"}, {"frequency_cm-1": 100, "symmetry": "E2", "area_percent_of_strongest": null, "kinetic_energy_and_motion": "Ba 95%"}, {"frequency_cm-1": 102, "symmetry": "E1", "area_percent_of_strongest": null, "kinetic_energy_and_motion": "Ba 82%, O 15%"}, {"frequency_cm-1": 108, "symmetry": "E2", "area_percent_of_strongest": null, "kinetic_energy_and_motion": "Ba 70%, O 26%"}, {"frequency_cm-1": 112, "symmetry": "E1", "area_percent_of_strongest": null, "kinetic_energy_and_motion": "O 53%, Ba 38%"}, {"frequency_cm-1": 115, "symmetry": "A1", "area_percent_of_strongest": null, "kinetic_energy_and_motion": "Ba 70%, Ru 16%"}, {"frequency_cm-1": 122, "symmetry": "E1", "area_percent_of_strongest": null, "kinetic_energy_and_motion": "O 43%, Ba 35%, Ru 22%"}, {"frequency_cm-1": 124, "symmetry": "E1", "area_percent_of_strongest": null, "kinetic_energy_and_motion": "Ba 54%, O 25%, Ru 21%"}, {"frequency_cm-1": 126, "symmetry": "E2", "area_percent_of_strongest": null, "kinetic_energy_and_motion": "Ba 47%, Ru 26%, O 26%"}, {"frequency_cm-1": 129, "symmetry": "E2", "area_percent_of_strongest": null, "kinetic_energy_and_motion": "O 42%, Ba 29%, Ru 28%"}, {"frequency_cm-1": 183, "symmetry": "A1", "area_percent_of_strongest": null, "kinetic_energy_and_motion": "Ru 74%, O 26%"}, {"frequency_cm-1": 185, "symmetry": "E1", "area_percent_of_strongest": null, "kinetic_energy_and_motion": "O 62%, Ru 35%"}, {"frequency_cm-1": 188, "symmetry": "E2", "area_percent_of_strongest": null, "kinetic_energy_and_motion": "O 76%, Ru 21%"}, {"frequency_cm-1": 224, "symmetry": "A1", "area_percent_of_strongest": null, "kinetic_energy_and_motion": "Ru 67%, O 17%"}, {"frequency_cm-1": 238, "symmetry": "E1", "area_percent_of_strongest": null, "kinetic_energy_and_motion": "O 42%, Ru 38%, Na 19%"}, {"frequency_cm-1": 244, "symmetry": "E2", "area_percent_of_strongest": null, "kinetic_energy_and_motion": "Ru 61%, O 37%"}, {"frequency_cm-1": 264, "symmetry": "E2", "area_percent_of_strongest": null, "kinetic_energy_and_motion": "Na 51%, O 47%"}, {"frequency_cm-1": 275, "symmetry": "E1", "area_percent_of_strongest": null, "kinetic_energy_and_motion": "O 82%, Ru 16%"}, {"frequency_cm-1": 280, "symmetry": "E1", "area_percent_of_strongest": null, "kinetic_energy_and_motion": "Na 71%"}, {"frequency_cm-1": 282, "symmetry": "A1", "area_percent_of_strongest": null, "kinetic_energy_and_motion": "Na 78%"}, {"frequency_cm-1": 284, "symmetry": "E2", "area_percent_of_strongest": null, "kinetic_energy_and_motion": "O 56%, Na 36%"}, {"frequency_cm-1": 314, "symmetry": "E2", "area_percent_of_strongest": null, "kinetic_energy_and_motion": "O 82%, Ru 16%"}, {"frequency_cm-1": 318, "symmetry": "E1", "area_percent_of_strongest": null, "kinetic_energy_and_motion": "O 91%"}, {"frequency_cm-1": 331, "symmetry": "E1", "area_percent_of_strongest": null, "kinetic_energy_and_motion": "O 77%, Ru 21%"}, {"frequency_cm-1": 334, "symmetry": "E2", "area_percent_of_strongest": null, "kinetic_energy_and_motion": "O 82%, Ru 16%"}, {"frequency_cm-1": 345, "symmetry": "A1", "area_percent_of_strongest": null, "kinetic_energy_and_motion": "O 74%, Ru 25%"}, {"frequency_cm-1": 356, "symmetry": "E1", "area_percent_of_strongest": null, "kinetic_energy_and_motion": "O 98%"}, {"frequency_cm-1": 357, "symmetry": "E2", "area_percent_of_strongest": null, "kinetic_energy_and_motion": "O 98%"}, {"frequency_cm-1": 368, "symmetry": "A1", "area_percent_of_strongest": null, "kinetic_energy_and_motion": "O 98%"}, {"frequency_cm-1": 385, "symmetry": "E2", "area_percent_of_strongest": null, "kinetic_energy_and_motion": "O 85%"}, {"frequency_cm-1": 385, "symmetry": "E1", "area_percent_of_strongest": null, "kinetic_energy_and_motion": "O 85%"}, {"frequency_cm-1": 389, "symmetry": "A1", "area_percent_of_strongest": null, "kinetic_energy_and_motion": "O 84%"}, {"frequency_cm-1": 415, "symmetry": "E1", "area_percent_of_strongest": null, "kinetic_energy_and_motion": "O 98%; stretches Ru–O"}, {"frequency_cm-1": 415, "symmetry": "E2", "area_percent_of_strongest": null, "kinetic_energy_and_motion": "O 98%; stretches Ru–O"}, {"frequency_cm-1": 507, "symmetry": "A1", "area_percent_of_strongest": null, "kinetic_energy_and_motion": "O 84%; stretches Ru–O"}, {"frequency_cm-1": 516, "symmetry": "E1", "area_percent_of_strongest": null, "kinetic_energy_and_motion": "O 85%, Ru 15%; stretches Ru–O"}, {"frequency_cm-1": 517, "symmetry": "E2", "area_percent_of_strongest": null, "kinetic_energy_and_motion": "O 84%, Ru 16%; stretches Ru–O"}, {"frequency_cm-1": 559, "symmetry": "E1", "area_percent_of_strongest": null, "kinetic_energy_and_motion": "O 99%; stretches Ru–O"}, {"frequency_cm-1": 559, "symmetry": "E2", "area_percent_of_strongest": null, "kinetic_energy_and_motion": "O 99%; stretches Ru–O"}, {"frequency_cm-1": 598, "symmetry": "A1", "area_percent_of_strongest": null, "kinetic_energy_and_motion": "O 86%; stretches Ru–O"}, {"frequency_cm-1": 652, "symmetry": "E2", "area_percent_of_strongest": null, "kinetic_energy_and_motion": "O 89%; stretches Ru–O"}, {"frequency_cm-1": 653, "symmetry": "E1", "area_percent_of_strongest": null, "kinetic_energy_and_motion": "O 88%; stretches Ru–O"}, {"frequency_cm-1": 657, "symmetry": "A1", "area_percent_of_strongest": null, "kinetic_energy_and_motion": "O 97%; stretches Ru–O"}, {"frequency_cm-1": 680, "symmetry": "E1", "area_percent_of_strongest": null, "kinetic_energy_and_motion": "O 89%; stretches Ru–O"}, {"frequency_cm-1": 681, "symmetry": "E2", "area_percent_of_strongest": null, "kinetic_energy_and_motion": "O 88%; stretches Ru–O"}, {"frequency_cm-1": 748, "symmetry": "A1", "area_percent_of_strongest": null, "kinetic_energy_and_motion": "O 94%; stretches Ru–O"}, {"frequency_cm-1": 780, "symmetry": "A1", "area_percent_of_strongest": null, "kinetic_energy_and_motion": "O 93%; stretches Ru–O"}], "optical_modes_by_where_symmetry_allows_them": {"Raman": "20E2", "Raman and infrared": "15A1 + 19E1", "neither Raman nor infrared": "4A2 + 16B1 + 4B2"}, "mean_electronic_permittivity_in_PBEsol": null}, "structure": {"cell": {"a": 5.802, "c": 19.269}, "sites": [["Na", "2b", "1/3", "2/3", -0.0012], ["Ba", "2a", 0, 0, 0.0562], ["Ba", "2b", "1/3", "2/3", 0.1851], ["Ba", "2b", "1/3", "2/3", 0.4371], ["Ba", "2b", "1/3", "2/3", 0.8118], ["Ru", "2a", 0, 0, 0.2372], ["Ru", "2a", 0, 0, 0.3766], ["Ru", "2b", "1/3", "2/3", 0.6211], ["O", "6c", 0.1501, 0.8499, 0.3031], ["O", "6c", 0.1568, 0.8432, 0.9279], ["O", "6c", 0.1646, 0.8354, 0.6834], ["O", "6c", 0.4868, 0.5132, 0.5675]], "relaxed_in": "r²SCAN", "starting_structure": "a measured one from the Crystallography Open Database"}, "ground_state": {"method": "r²SCAN", "program": "dft", "energy_above_hull_meV_per_atom": 0, "magnetic_order": "antiferromagnetic"}, "notes_on_the_results": {"notes": ["Those differ slightly, which adds to the error of any difference between the runs, and can by itself fail a check.", "Its lines under 50 cm⁻¹ aren't counted among the strongest, in the shares or in the efficiencies. They lie close to the laser's own line, and their areas go nearly as the inverse square of an unsure frequency. As calculated, and in percent of the strongest line above 50 cm⁻¹, those areas are 14 at 33 and 3 at 49 cm⁻¹.", "By the unsettled areas, the line of largest area above 50 cm⁻¹, at 657 cm⁻¹ and of symmetry A1, has an efficiency of 72656 × 10⁻⁹ per cm and steradian, and 25% of the area of all the transverse lines above 50 cm⁻¹. Together, they have 291199 × 10⁻⁹ per cm and steradian.", "In the vibration at 657 cm⁻¹, with the largest move of an atom taken as 0.1 Å, the first-order changes of length include −0.10 to +0.11 Å for Ru–O (1.86 to 2.08 Å long, and changing most at 2.08), −0.03 to +0.03 Å for Na–O (2.24 Å long) and −0.01 to +0.05 Å for Ba–O (2.86 to 3.17 Å long, and changing most at 3.17).", "For the three strongest lines above 50 cm⁻¹ by the unsettled areas, the sites with at least 15% of the kinetic energy are: O3 (68%) and O1 (18%) in the A1 line at 657 cm⁻¹; Ru1 (48%) in the A1 line at 224 cm⁻¹; Ru1 (30%), O2 (28%) and Ru2 (21%) in the E2 line at 244 cm⁻¹. An element's sites are numbered in the structure's order.", "The Raman tensors hadn't quite settled with the k-points and the real-space grids. The DFT code bounds their error by 15% of the largest entry, and a strength goes as their square.", "With a least direct gap of only 0.50 eV in PBEsol, the Raman strengths are rough, and in our test a gap of 1.2 eV gave ZnO the wrong strongest line. They grow fast as a gap narrows, so any error in the gap shows in them, and a laser of 2.33 eV that is near the real gap, or above it, gives other strengths, by resonance.", "A separate calculation of its harmonic spectrum, by frozen waves, found no imaginary mode at its own wavevectors.", "The remaining notes are on the crystal's structure and ground state.", "Without a U, the gap in r²SCAN of a compound with moments on an open d shell can be several times too narrow.", "The ground state leaves out spin–orbit coupling, which is strong on Ru, and can change or remove the moments, and with them the order and any gap."]}, "run_times": {"this_property": ["r²SCAN finite-difference Γ-point phonons with their ground state (40 atoms, 54 k-points, spin-polarised): 63 min on 16 vCPUs (Intel Xeon).", "r²SCAN finite-difference Γ-point phonons with their ground state (40 atoms, 243 k-points, spin-polarised): 8.9 h on 16 vCPUs (Intel Xeon).", "PBEsol single point, 2 runs (40 atoms, 32 k-points, spin-polarised): 60 to 63 s each on 4 vCPUs (Intel Xeon).", "PBEsol single point, 2 runs (40 atoms, spin-polarised): 20 s (54 k-points) and 41 s (98 k-points) on 16 vCPUs (Intel Xeon).", "PBEsol DFPT Raman tensors and χ⁽²⁾ with their ground state (40 atoms, 32 k-points, 72-point k-mesh for the field's response in a reduced basis, spin-polarised): 59 min on 32 vCPUs (Intel Xeon).", "PBEsol DFPT permittivity and Born charges with their ground state (40 atoms, 54 k-points, further k-points of its own for the field's response, spin-polarised): 8.1 min on 16 vCPUs (Intel Xeon).", "PBEsol single point with band energies, 3 runs (40 atoms, 98 k-points, spin-polarised): from 65 s (bands at 59 k-points) to 2.0 min (bands at 60 k-points) on 16 vCPUs (Intel Xeon), summing to 4.3 min.", "Together these used 195 vCPU-hours."]}}